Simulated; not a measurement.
{"formula": "AgAu6Sb", "space_group": "Fmmm", "property": "plasma frequency and Fermi velocity", "method": {"name": "r²SCAN", "program": "The DFT code and BoltzTraP2 26.3.1", "known_error": "In our tests on 28 metals, its plasma frequencies missed the measured ones by 13% in the median and were mostly too high, most of all in the magnets Fe and FeSn, at 1.7 and 2.6 times the measured."}, "notes": ["BoltzTraP2 interpolated the bands from 593 irreducible k-points. The sums over the Fermi surface are at 300 K, without spin–orbit coupling. The plasma frequency is Drude's, unscreened. All electrons are taken to have one mean free path λ, which isn't calculated. Correlations that make electrons heavier are left out."], "structure": {"cell": {"a": 5.983, "b": 8.09, "c": 12.188}, "sites": [["Ag", "4a", 0, 0, 0], ["Au", "8i", 0, 0, 0.244], ["Au", "16j", 0.25, 0.25, 0.1278], ["Sb", "4b", 0, 0, 0.5]], "relaxed_in": "r²SCAN", "starting_structure": "a calculated one from the Alexandria database"}, "values": {"plasma_frequency_eV": 5.97, "rms_fermi_velocity_1e5_m_per_s": 10.0, "resistivity_times_mean_free_path_1e-16_ohm_m2": 14.3, "lowest_plasma_frequency_eV": 5.36, "highest_plasma_frequency_eV": 6.39, "resistivity_times_mean_free_path_along_best_axis_1e-16_ohm_m2": 12.0, "resistivity_times_mean_free_path_along_worst_axis_1e-16_ohm_m2": 17.3}, "ground_state": {"method": "r²SCAN", "program": "dft", "energy_above_hull_meV_per_atom": 71, "magnetic_order": "none"}, "notes_on_the_results": {"notes": ["The plasma frequency is 6.39 eV along b, 6.13 along a and 5.36 along c, with a root mean square of 5.97. On their own k-mesh, these sums have 0.25 states per eV and atom at the Fermi level.", "The resistivity times λ is 12.0 × 10⁻¹⁶ Ω m² along b, 14.7 along a and 17.3 along c, with a harmonic mean of 14.3."]}, "run_times": {"this_property": ["r²SCAN single point with band energies (8 atoms, 320 k-points, bands at 97 k-points): 20 s on 4 vCPUs (AMD EPYC).", "r²SCAN single point with band energies, 4 runs (8 atoms, 320 k-points): from 14 s (bands at 251 k-points) to 18 s (bands at 593 k-points) on 16 vCPUs (AMD EPYC), summing to 64 s.", "BoltzTraP2, band interpolation and Boltzmann transport, 3 runs (8 atoms, 4 bands): from 9 s (251 irreducible k-points) to 13 s (593 irreducible k-points) on 4 vCPUs (AMD EPYC), summing to 32 s.", "Together these used 21 vCPU-minutes."]}}